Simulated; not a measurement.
{"layers_of": "F", "formula": "F", "series": "Only the coverage changes.", "face": "Rh(211)", "about": "Part of a network of reactions for the thermal atomic layer deposition of Rh on itself. The slab was cut from the crystal at rev-vdW-DF2's lattice (a = 3.811 Å), and is 8.4 Å thick, with its lowest 50% of atoms held. It has (111) terraces three atoms wide, between (100) steps. In rev-vdW-DF2's tests of this slab with Cl, CO and an adatom, a finer k-mesh than the energies' moved an energy of adsorption by up to 0.02 eV (1.3%), a wider cell (where the site was the same) by 0.006 eV (0.4%), and more held layers by 0.03 eV (1.7%), where the percentages are of those energies' mean size. The clean slab has no moment in rev-vdW-DF2, but r²SCAN+rVV10 has a magnetic state that is 2 meV an atom lower, which isn't used.", "method": "Plane-wave PAW DFT in our DFT code. rev-vdW-DF2 made the structures and vibrations, from starts that learned potentials proposed, and r²SCAN+rVV10, optB88-vdW and RPBE are single points on those structures. optB88-vdW is close kin to rev-vdW-DF2, so their agreement shows little. RPBE has no dispersion, so it binds large fragments too weakly, to the slab and to each other. A star marks what is adsorbed. Energies are electronic, with no zero-point energy unless they say so. PET-MAD ran with D3 dispersion. The slab is Rh72, with its lowest 36 atoms held, in a cell of 1.07 nm² by 25 Å, with a dipole correction. Its k-mesh is 2×2 shifted for structures and 3×3 for energies, which are extrapolated from a Gaussian smearing of 0.2 eV. Each energy had a search for lower electronic states. rev-vdW-DF2's also tested for a magnet, and the other methods have spin only where it found one. Each layer is the lowest that was found with every copy whole and touching the slab, and with no atom of the slab over about 1.8 Å from its site. It has to repeat with the cell, so an order that doesn't fit is missed. Copies may not come within bonding distance, of about 1.25 single bonds, except by metal, Si or B atoms, or as bare P. Nothing here tests a layer against breaking up, or against a compound of the film.", "known_errors": ["Against 9 binding energies of H, O and small molecules on Ru, Rh and Ir, derived from measurements, the mean absolute error was 0.33 eV (29% of the mean size) in rev-vdW-DF2, 0.49 (43%) in r²SCAN+rVV10, 0.33 (29%) in optB88-vdW and 0.29 (25%) in RPBE. In rev-vdW-DF2, all of them were too strong. RPBE's error is mostly that of NH₃ and two alkanes, which it binds too weakly or not at all. In rev-vdW-DF2, 7 differences between them of over 0.2 eV (0.61 on average) were 25% off, and 100% had the right sign. So rev-vdW-DF2 missed our pass mark (0.2 eV and 25%, with differences under 50% off and 85% right in sign). Trends between faces are barely tested. No measured case had a halogen, a precursor or a large ligand, or was on Mo or a compound.", "Against the 7 densest layers seen in vacuum on Ru and Rh, the mean absolute error was 0.10 of a layer (17% of the mean size) in rev-vdW-DF2, 0.14 (23%) in r²SCAN+rVV10, 0.10 (17%) in optB88-vdW and 0.08 (14%) in RPBE. Ours end where one more molecule binds by under 30 kT, partly at assumed temperatures, and Cl's and Br's were 56% and 31% too dense in rev-vdW-DF2, though slow sticking may limit the measured ones. Against 2 measured falls of binding with coverage on Ru, the mean absolute error was 0.18 eV (41% of the mean size) in rev-vdW-DF2, 0.15 (34%) in r²SCAN+rVV10, 0.18 (40%) in optB88-vdW and 0.07 (16%) in RPBE. So rev-vdW-DF2 met our pass mark (20% in the layers, and 0.2 eV and 50% in the falls). No measured case was of a large ligand, or on Mo or a compound.", "For 42 random fragments and faces, a search twice as long from another seed differed by 0.010 eV a copy on average over 216 counts (4% of their mean change with coverage), and 0.24 at worst, where no atom of the slab had moved by over 0.8 Å. Where one had, it was 0.037 eV a copy on average over 69 counts (11% of their mean change with coverage), and 0.23 at worst.", "In 54 random cases with no spin in the narrower cells, VASP's r²SCAN+rVV10 gave the changes in a copy's mean energy with coverage within 0.011 eV of this program's on average (2.4% of their mean size), and 0.05 eV at worst."], "search": "At each count the learned potential PET-MAD began 64 to 144 relaxations, of ordered and random arrangements and of changes to the lowest. Another learned potential also ranked the lowest, with short anneals. DFT relaxed up to 4 of each count, and a lower one may exist.", "reaction": "½ F2(g) → F*", "how_to_read": "A further copy's energy is the mean for those added since the row before. Structures have z from the clean slab's highest atom. Only the last listed copy vibrates, with everything else still, and it needn't be a typical one.", "clean_face_in_rev-vdW-DF2": {"sides_Å": [[10.44, 0.0], [-2.09, 10.23]], "repeats_of_its_smallest_cell": 6, "work_function_eV": 5.15, "highest_atoms_Å": "Rh 5.91 0.85 -2.24; Rh 5.91 9.37 -2.24; Rh 3.82 2.55 -2.24; Rh 8.00 7.67 -2.24; Rh -0.35 5.96 -2.24; Rh 1.74 4.26 -2.24; Rh 0.00 8.52 -1.37; Rh 2.08 6.82 -1.37; Rh 0.00 0.00 -1.37; Rh 4.17 5.11 -1.37; Rh 6.26 3.41 -1.37; Rh 8.35 1.70 -1.37; Rh 2.43 9.36 -0.72; Rh 4.51 7.66 -0.72; Rh 2.43 0.84 -0.72; Rh 6.60 5.95 -0.72; Rh 8.69 4.25 -0.72; Rh 0.34 2.55 -0.72; Rh 4.83 1.66 0.00; Rh 6.92 -0.05 0.00; Rh 2.75 3.36 0.00; Rh 6.92 8.48 0.00; Rh -1.43 6.77 0.00; Rh 0.66 5.07 0.00"}, "layers": [{"copies": 1, "per_nm²": 0.9, "each_further_copy_eV": {"rev-vdW-DF2": -3.13, "r²SCAN+rVV10": -3.4, "optB88-vdW": -3.16, "RPBE": -2.87, "range": "0.53 eV, 17% of their mean size (0.27 eV without RPBE)", "signs": "agree"}, "in_rev-vdW-DF2": {"copies_by_their_bonds": {"F to 2 Rh": 1}, "bonds_to_the_slab_Å": {"F–Rh": "2.10"}, "mean_bader_charge_e": -0.6, "work_function_eV": 5.49, "largest_move_of_a_slab_atom_Å": 0.05, "the_last_copy's_wavenumbers_cm-1": "91 213 380", "structure_Å": "F 6.03 9.51 1.61"}}, {"copies": 4, "per_nm²": 3.7, "each_further_copy_eV": {"rev-vdW-DF2": -2.94, "r²SCAN+rVV10": -3.19, "optB88-vdW": -2.98, "RPBE": -2.67, "range": "0.52 eV, 18% of their mean size (0.25 eV without RPBE)", "signs": "agree"}, "mean_of_all_copies_eV": {"rev-vdW-DF2": -2.99, "r²SCAN+rVV10": -3.24, "optB88-vdW": -3.03, "RPBE": -2.72}, "in_rev-vdW-DF2": {"copies_by_their_bonds": {"F to 2 Rh": 4}, "bonds_to_the_slab_Å": {"F–Rh": "2.04 to 2.13"}, "to_the_nearest_other_copy_Å": "2.96", "mean_bader_charge_e": -0.58, "work_function_eV": 6.44, "largest_move_of_a_slab_atom_Å": 0.1, "the_last_copy's_wavenumbers_cm-1": "79 226 402", "structure_Å": "F 8.04 7.93 1.61; F 3.87 2.81 1.61; F -0.10 6.06 1.61; F 6.16 0.95 1.61"}}, {"copies": 6, "per_nm²": 5.6, "each_further_copy_eV": {"rev-vdW-DF2": -2.51, "r²SCAN+rVV10": -2.77, "optB88-vdW": -2.57, "RPBE": -2.15, "range": "0.62 eV, 25% of their mean size (0.26 eV without RPBE)", "signs": "agree"}, "mean_of_all_copies_eV": {"rev-vdW-DF2": -2.83, "r²SCAN+rVV10": -3.09, "optB88-vdW": -2.87, "RPBE": -2.53}, "in_rev-vdW-DF2": {"copies_by_their_bonds": {"F to 2 Rh": 6}, "bonds_to_the_slab_Å": {"F–Rh": "2.02 to 2.19"}, "to_the_nearest_other_copy_Å": "2.94 to 3.18", "mean_bader_charge_e": -0.57, "work_function_eV": 6.74, "largest_move_of_a_slab_atom_Å": 0.2, "the_last_copy's_wavenumbers_cm-1": "110 169 368", "structure_Å": "F 3.96 2.96 1.59; F 0.04 6.32 1.51; F 9.75 3.38 0.98; F 6.29 1.07 1.56; F 7.99 7.90 1.63; F 1.30 10.12 0.96"}}, {"copies": 8, "per_nm²": 7.5, "each_further_copy_eV": {"rev-vdW-DF2": -2.44, "r²SCAN+rVV10": -2.72, "optB88-vdW": -2.49, "RPBE": -2.09, "range": "0.63 eV, 26% of their mean size (0.28 eV without RPBE)", "signs": "agree"}, "mean_of_all_copies_eV": {"rev-vdW-DF2": -2.73, "r²SCAN+rVV10": -3.0, "optB88-vdW": -2.78, "RPBE": -2.42}, "in_rev-vdW-DF2": {"copies_by_their_bonds": {"F to 2 Rh": 8}, "bonds_to_the_slab_Å": {"F–Rh": "2.02 to 2.16"}, "to_the_nearest_other_copy_Å": "2.79 to 3.15", "mean_bader_charge_e": -0.56, "work_function_eV": 7.06, "largest_move_of_a_slab_atom_Å": 0.21, "the_last_copy's_wavenumbers_cm-1": "79 298 393", "structure_Å": "F -0.34 5.99 1.67; F 5.46 6.68 0.96; F 4.15 2.74 1.60; F 5.97 9.73 1.61; F 2.21 4.80 1.45; F 1.33 10.11 0.95; F 9.57 3.17 0.94; F 8.46 8.24 1.44"}}, {"copies": 10, "per_nm²": 9.4, "each_further_copy_eV": {"rev-vdW-DF2": -2.24, "r²SCAN+rVV10": -2.5, "optB88-vdW": -2.28, "RPBE": -1.87, "range": "0.63 eV, 28% of their mean size (0.26 eV without RPBE)", "signs": "agree"}, "mean_of_all_copies_eV": {"rev-vdW-DF2": -2.63, "r²SCAN+rVV10": -2.9, "optB88-vdW": -2.68, "RPBE": -2.31}, "in_rev-vdW-DF2": {"copies_by_their_bonds": {"F to 2 Rh": 10}, "bonds_to_the_slab_Å": {"F–Rh": "2.04 to 2.25"}, "to_the_nearest_other_copy_Å": "2.79 to 3.05", "mean_bader_charge_e": -0.54, "work_function_eV": 7.36, "largest_move_of_a_slab_atom_Å": 0.22, "the_last_copy's_wavenumbers_cm-1": "103 145 393", "structure_Å": "F 4.38 3.20 1.39; F 8.04 7.69 1.67; F 5.93 0.90 1.67; F 1.87 4.43 1.65; F 0.17 6.64 1.39; F 6.46 10.04 1.38; F 5.50 6.51 0.94; F 9.47 3.36 0.97; F 3.19 8.40 0.94; F 1.40 1.43 0.97"}}, {"copies": 12, "per_nm²": 11.2, "each_further_copy_eV": {"rev-vdW-DF2": -1.8, "r²SCAN+rVV10": -2.2, "optB88-vdW": -1.92, "RPBE": -1.35, "range": "0.85 eV, 47% of their mean size (0.40 eV without RPBE)", "signs": "agree"}, "mean_of_all_copies_eV": {"rev-vdW-DF2": -2.5, "r²SCAN+rVV10": -2.78, "optB88-vdW": -2.55, "RPBE": -2.15}, "in_rev-vdW-DF2": {"copies_by_their_bonds": {"F to 2 Rh": 12}, "bonds_to_the_slab_Å": {"F–Rh": "1.97 to 2.19"}, "to_the_nearest_other_copy_Å": "2.63 to 2.96", "mean_bader_charge_e": -0.55, "work_function_eV": 7.24, "largest_move_of_a_slab_atom_Å": 0.73, "the_last_copy's_wavenumbers_cm-1": "122 162 387", "structure_Å": "F 5.68 1.06 1.88; F 4.53 3.44 1.13; F 1.90 4.03 1.86; F 8.15 1.29 0.54; F 1.76 6.41 0.53; F 5.40 6.45 0.91; F 9.51 3.55 1.11; F 3.32 8.70 1.10; F -0.24 8.44 0.65; F 6.22 9.14 1.80; F -0.81 6.06 1.86; F 1.19 1.33 0.90"}}, {"copies": 14, "per_nm²": 13.1, "each_further_copy_eV": {"rev-vdW-DF2": -2.03, "r²SCAN+rVV10": -2.41, "optB88-vdW": -2.11, "RPBE": -1.55, "range": "0.86 eV, 42% of their mean size (0.38 eV without RPBE)", "signs": "agree"}, "mean_of_all_copies_eV": {"rev-vdW-DF2": -2.43, "r²SCAN+rVV10": -2.73, "optB88-vdW": -2.49, "RPBE": -2.06}, "in_rev-vdW-DF2": {"copies_by_their_bonds": {"F to 2 Rh": 12, "F to 3 Rh": 2}, "bonds_to_the_slab_Å": {"F–Rh": "1.97 to 2.34"}, "to_the_nearest_other_copy_Å": "2.64 to 2.78", "mean_bader_charge_e": -0.54, "work_function_eV": 7.21, "largest_move_of_a_slab_atom_Å": 0.76, "the_last_copy_is_bonded": "F to 2 Rh", "the_last_copy's_wavenumbers_cm-1": "162 247 370", "structure_Å": "F 8.14 7.22 1.90; F 9.34 3.80 1.18; F -0.12 8.32 0.61; F 1.80 6.40 0.46; F 1.51 4.30 2.04; F 5.53 6.68 1.09; F 7.98 9.75 0.47; F 1.36 1.57 1.09; F 3.97 2.11 1.90; F 3.80 4.64 0.47; F 3.08 8.91 1.18; F 8.06 1.28 0.46; F 5.68 9.41 2.04; F 6.14 3.21 0.61"}}, {"copies": 16, "per_nm²": 15.0, "mean_of_all_copies_eV": {"rev-vdW-DF2": -2.37, "r²SCAN+rVV10": -2.66, "optB88-vdW": -2.43, "RPBE": -2.01}, "in_rev-vdW-DF2": {"copies_by_their_bonds": {"F to 2 Rh": 16}, "bonds_to_the_slab_Å": {"F–Rh": "1.97 to 2.17"}, "to_the_nearest_other_copy_Å": "2.52 to 2.83", "mean_bader_charge_e": -0.53, "work_function_eV": 7.48, "largest_move_of_a_slab_atom_Å": 0.97, "the_last_copy's_wavenumbers_cm-1": "213 336 432", "structure_Å": "F 1.75 1.20 1.23; F 7.91 7.86 2.29; F -0.44 2.89 1.23; F 6.16 3.13 0.55; F -0.54 5.74 2.07; F 4.13 2.03 1.93; F 5.57 9.61 2.10; F 8.03 1.27 0.41; F 7.11 5.35 1.26; F 2.95 9.05 1.21; F 1.61 6.22 0.44; F 1.89 4.14 2.33; F 5.03 7.10 1.23; F -0.44 7.95 0.44; F 7.94 9.71 0.44; F 3.74 4.58 0.48"}}, {"copies": 18, "per_nm²": 16.9, "mean_of_all_copies_eV": {"rev-vdW-DF2": -2.27, "r²SCAN+rVV10": -2.59, "optB88-vdW": -2.34, "RPBE": -1.9}, "in_rev-vdW-DF2": {"copies_by_their_bonds": {"F to 2 Rh": 12, "F to 3 Rh": 6}, "bonds_to_the_slab_Å": {"F–Rh": "1.98 to 2.32"}, "to_the_nearest_other_copy_Å": "2.68 to 2.70", "mean_bader_charge_e": -0.52, "work_function_eV": 7.54, "largest_move_of_a_slab_atom_Å": 0.71, "the_last_copy_is_bonded": "F to 3 Rh", "the_last_copy's_wavenumbers_cm-1": "197 235 458", "structure_Å": "F 1.34 1.65 1.10; F 5.94 0.88 2.12; F 8.02 7.70 2.12; F -0.75 3.35 1.10; F 5.90 2.97 0.43; F -0.33 5.99 2.12; F 3.85 2.58 2.12; F 5.93 9.40 2.11; F 7.99 1.26 0.43; F 7.60 5.06 1.10; F 3.43 8.47 1.10; F 1.73 6.38 0.43; F 1.76 4.29 2.12; F 5.52 6.76 1.10; F -0.36 8.08 0.43; F 7.99 9.79 0.43; F 3.81 4.67 0.43; F 3.43 -0.06 1.10"}}, {"copies": 24, "per_nm²": 22.5, "mean_of_all_copies_eV": {"rev-vdW-DF2": -1.97, "r²SCAN+rVV10": -2.21, "optB88-vdW": -2.04, "RPBE": -1.61}, "in_rev-vdW-DF2": {"copies_by_their_bonds": {"F to 2 Rh": 12, "F to 1 Rh": 6, "F to 3 Rh": 6}, "bonds_to_the_slab_Å": {"F–Rh": "1.86 to 2.29"}, "to_the_nearest_other_copy_Å": "2.61 to 2.70", "copies_under_a_slab_atom": 6, "mean_bader_charge_e": -0.5, "work_function_eV": 8.67, "moment_of_the_cell_μB": 1.59, "largest_move_of_a_slab_atom_Å": 1.55, "the_last_copy_is_bonded": "F to 2 Rh", "the_last_copy's_wavenumbers_cm-1": "153 313 410", "structure_Å": "F 7.81 7.81 2.34; F 3.19 8.46 2.40; F 5.18 4.96 0.40; F 6.86 9.25 -0.11; F 1.55 4.40 2.34; F 3.64 2.70 2.34; F 2.69 4.13 -0.11; F 1.01 8.37 0.40; F 6.86 0.72 -0.11; F -0.54 6.11 2.34; F 5.73 0.99 2.34; F -1.49 7.54 -0.11; F 7.27 3.25 0.40; F 0.60 5.84 -0.11; F 1.10 10.17 2.40; F -0.98 3.35 2.40; F 4.78 2.43 -0.11; F 9.36 1.55 0.40; F -1.08 10.07 0.40; F 1.10 1.65 2.40; F 3.10 6.66 0.40; F 7.37 5.05 2.40; F 5.28 6.76 2.40; F 5.73 9.51 2.34"}}], "denser_layers": "With 25 copies PET-MAD's relaxations left no such layer: one of the slab's atoms left its site (29 starts); two copies came within bonding distance (2 starts); a copy rose out of contact with the slab (1 start). DFT didn't try that count. So the last row is where the search ended, and a real layer may saturate before or after it.", "unevenness": "In rev-vdW-DF2 these counts lie above patches of a thinner and a denser layer: 12 (0.24 eV a cell). Either the copies gather into islands, or the denser layer rebuilds the face, or the cell or the search missed a lower arrangement.", "whether_the_methods_agree_on_further_copies": {"margin_eV": 0.05, "on_each_member's_sign": {"agree": 7, "disagree": 0}, "on_each_pair's_order": {"agree": 21, "disagree": 0}}, "doubts": ["Some of these results are doubtful; see the notes after them."], "notes_on_the_results": {"doubts": ["The layer of 24 has a moment, but r²SCAN+rVV10 would make the whole slab a magnet. So that method ran without spin, and its energy includes rev-vdW-DF2's change with spin, of -0.01 eV.", "With 16, 24 in the cell, atoms of the slab move by up to 1.6 Å, which the listed structures don't show. So those energies include a lifting of atoms or a rebuilding of the face, which wasn't searched for itself. They can lie several eV a cell above the lowest, so no further copy's energy is listed between such a row and the next."]}, "run_times": ["a search for a fragment's layers with the learned potential PET-MAD (97 atoms): 4,152 s on 16 vCPUs (AMD EPYC).", "anneals by molecular dynamics, and relaxations with a learned potential, and not DFT, 10 runs (73 to 96 atoms): 50 to 104 s each on one shared H100.", "relaxations with a learned potential, and not DFT, 10 runs (73 to 96 atoms): 1 to 2 s each on one shared H100.", "rev-vdW-DF2 relaxation of a slab in our DFT code, 38 runs (72 to 96 atoms): 34 to 224 s each on 16 vCPUs (AMD EPYC).", "rev-vdW-DF2 single point on a slab in our DFT code, with a search for lower electronic states, 13 runs (72 to 96 atoms): 25 to 1,903 s each on 16 vCPUs (AMD EPYC, Intel Xeon).", "r²SCAN+rVV10 single point on a slab in our DFT code, with a search for lower electronic states, 11 runs (72 to 96 atoms): 122 to 328 s each on 16 vCPUs (AMD EPYC).", "optB88-vdW single point on a slab in our DFT code, with a search for lower electronic states, 11 runs (72 to 96 atoms): 38 to 566 s each on 16 vCPUs (AMD EPYC).", "RPBE single point on a slab in our DFT code, with a search for lower electronic states, 11 runs (72 to 96 atoms): 29 to 510 s each on 16 vCPUs (AMD EPYC, Intel Xeon).", "rev-vdW-DF2 force constants of an adsorbate by finite differences in our DFT code, 10 runs (73 to 96 atoms): 93 to 204 s each on 16 vCPUs (AMD EPYC, Intel Xeon)."]}